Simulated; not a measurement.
{"material": "amorphous Si₀.₆Ta₀.₄O₁.₆N₀.₄ on monolayer WS₂", "family": "amorphous insulators on monolayer channels", "design": {"channel": "WS2", "host": "Si", "guest": "Ta", "share": 0.4, "nitrogen": 0.2}, "what": "one cell of amorphous Si₀.₆Ta₀.₄O₁.₆N₀.₄", "formula": "Ta14N14O56Si21", "method": "Quenched from the melt with the learned potential PET-MAD, which also gave the vibrations, and relaxed with its cell in r²SCAN (our DFT code). The gap with vibrations is from one snapshot, so its difference from the gap at rest is noisy. A gap is at Γ. It passes over one filled level for every 20 anions, and up to as many empty ones that are spread over fewer than ten atoms. The optical permittivity is from r²SCAN in VASP.", "check_against_measurements": {"summary": "This method failed its check, against 20 barriers for holes by photoemission on MoS₂ and WS₂ of one or more layers. A change of insulator was 1.31 eV off (root mean square), where 0.5 was allowed and predicting no change gives 1.28. The values were 1.0 eV off, and the worst, one each of TiO₂ and ZnO, 2.5 eV. Three changes of channel on silica were 0.95 eV off, against 0.57. Six conduction edges by internal photoemission were from 0.4 eV too low to 1.4 eV too high. These figures are from before hydrogen was tethered to the anions in the melt. The channel's gap, which the barrier for electrons subtracts, is unchecked, as are the density, the permittivity and the bonds.", "properties": {}}, "caveats": ["By our own rule, a cell is partly crystallised if its cations' strongest Bragg peak is over half a perfect crystal's. Glassy ones have 0.15 to 0.4 of it, and some lie between.", "The hybrid's gaps of these glasses can miss those of real films by about 2 eV either way. Silica's is 9.9 eV against a measured 8.9 (Afanas'ev and Stesmans, 2000)."], "quench_ps": 13.8, "partly_crystallised": false, "density_g_cm3": 4.115, "optical_permittivity_zz": 2.906, "gap_ev": {"r2scan": 3.814, "hse06": 4.745, "dielectric_dependent_pbe0": 6.295, "dielectric_dependent_pbe0_with_vibrations": 5.966}, "cations": {"Si": {"anions_around": 4.0, "median_bond_angstrom": 1.63}, "Ta": {"anions_around": 4.857, "median_bond_angstrom": 1.927}}, "largest_force_left_ev_angstrom": 0.031, "structure_from_learned_potential": {"lattice_angstrom": [[11.923, 0.0, 0.0], [0.0, 11.923, 0.0], [0.0, 0.0, 11.923]], "sites_fractional": [["O", 0.9075, 0.3979, 0.8004], ["O", 0.4654, 0.6169, 0.653], ["O", 0.4481, 0.9694, 0.823], ["O", 0.0358, 0.1661, 0.8499], ["N", 0.4887, 0.8942, 0.2369], ["O", 0.2102, 0.4159, 0.2125], ["O", 0.6425, 0.1126, 0.3844], ["Ta", 0.3379, 0.9732, 0.2352], ["Ta", 0.5604, 0.7041, 0.5288], ["O", 0.4903, 0.7307, 0.8391], ["Si", 0.6958, 0.4263, 0.509], ["O", 0.8695, 0.825, 0.6876], ["N", 0.7185, 0.4002, 0.6493], ["Ta", 0.1872, 0.4247, 0.5644], ["Ta", 0.3236, 0.2148, 0.3868], ["O", 0.7147, 0.1815, 0.7434], ["Si", 0.7389, 0.8287, 0.72], ["O", 0.1853, 0.8483, 0.9815], ["O", 0.0237, 0.698, 0.7792], ["O", 0.4389, 0.8026, 0.5769], ["Si", 0.3453, 0.3867, 0.1921], ["Si", 0.5885, 0.9497, 0.1443], ["Si", 0.6545, 0.3036, 0.7328], ["O", 0.0166, 0.3922, 0.3357], ["N", 0.1646, 0.39, 0.8536], ["N", 0.6674, 0.9514, 0.7407], ["Si", 0.9956, 0.6991, 0.2327], ["O", 0.055, 0.9194, 0.8221], ["O", 0.7087, 0.8912, 0.1802], ["N", 0.2407, 0.5592, 0.6674], ["Si", 0.0775, 0.4417, 0.2213], ["O", 0.819, 0.4302, 0.4461], ["O", 0.5713, 0.9035, 0.0135], ["O", 0.3629, 0.3355, 0.0646], ["Ta", 0.043, 0.3206, 0.7851], ["N", 0.4364, 0.4815, 0.2399], ["Si", 0.9435, 0.7124, 0.6717], ["N", 0.4365, 0.218, 0.5022], ["O", 0.7961, 0.0492, 0.5781], ["Si", 0.5086, 0.6045, 0.7839], ["N", 0.6275, 0.6935, 0.2437], ["O", 0.6557, 0.4978, 0.0247], ["O", 0.5892, 0.1098, 0.5907], ["Ta", 0.7866, 0.5048, 0.7638], ["Si", 0.5759, 0.1873, 0.4794], ["Si", 0.1017, 0.6777, 0.4651], ["Si", 0.4097, 0.254, 0.6433], ["O", 0.2247, 0.3249, 0.439], ["O", 0.032, 0.7816, 0.1298], ["O", 0.8878, 0.2208, 0.4096], ["Ta", 0.7999, 0.0887, 0.4229], ["O", 0.6384, 0.3071, 0.4685], ["Si", 0.5441, 0.7888, 0.3173], ["Ta", 0.1499, 0.7708, 0.8443], ["O", 0.0086, 0.3761, 0.1206], ["O", 0.2914, 0.0604, 0.3635], ["O", 0.8246, 0.3447, 0.2428], ["O", 0.8473, 0.524, 0.117], ["N", 0.0724, 0.3446, 0.6315], ["O", 0.123, 0.5428, 0.471], ["O", 0.7467, 0.7096, 0.0574], ["O", 0.0669, 0.9986, 0.0598], ["Ta", 0.2616, 0.5105, 0.8189], ["Si", 0.742, 0.756, 0.1856], ["O", 0.4216, 0.5171, 0.8432], ["O", 0.6143, 0.825, 0.4301], ["O", 0.8238, 0.5724, 0.904], ["O", 0.0457, 0.5736, 0.2092], ["O", 0.0561, 0.7298, 0.3499], ["O", 0.3185, 0.3527, 0.6417], ["Si", 0.8896, 0.3492, 0.3628], ["Ta", 0.5406, 0.5676, 0.3163], ["N", 0.22, 0.8838, 0.2038], ["O", 0.5676, 0.083, 0.1368], ["O", 0.3456, 0.073, 0.117], ["O", 0.803, 0.3291, 0.0265], ["O", 0.6758, 0.3611, 0.8561], ["O", 0.221, 0.7355, 0.4978], ["Ta", 0.101, 0.035, 0.9085], ["O", 0.8635, 0.9838, 0.3466], ["N", 0.3893, 0.2564, 0.252], ["Si", 0.3784, 0.0843, 0.835], ["O", 0.6747, 0.7482, 0.6291], ["Ta", 0.3142, 0.7143, 0.623], ["O", 0.8609, 0.7227, 0.245], ["O", 0.2071, 0.6308, 0.904], ["O", 0.86, 0.6034, 0.6686], ["O", 0.0109, 0.7167, 0.5574], ["O", 0.5225, 0.2986, 0.7048], ["Si", 0.8733, 0.3907, 0.1245], ["Si", 0.693, 0.0688, 0.6681], ["Ta", 0.4544, 0.1994, 0.0844], ["Si", 0.7657, 0.5811, 0.0245], ["O", 0.2512, 0.0589, 0.879], ["Si", 0.6749, 0.3658, 0.9935], ["O", 0.7057, 0.7823, 0.8441], ["O", 0.438, 0.1607, 0.9302], ["N", 0.6161, 0.5411, 0.4686], ["O", 0.3648, 0.148, 0.716], ["O", 0.6371, 0.5688, 0.7832], ["Si", 0.1253, 0.8763, 0.1031], ["O", 0.5857, 0.2877, 0.0533], ["Ta", 0.5674, 0.8684, 0.8625], ["N", 0.2552, 0.804, 0.7365], ["N", 0.459, 0.6879, 0.382]]}, "structure_after_r2scan": {"lattice_angstrom": [[11.835, 0.242, 0.059], [0.242, 11.792, 0.221], [0.059, 0.221, 12.197]], "sites_fractional": [["O", 0.9151, 0.4009, 0.8036], ["O", 0.4618, 0.6261, 0.6567], ["O", 0.4493, 0.9722, 0.8271], ["O", 0.033, 0.1669, 0.8442], ["N", 0.4821, 0.8942, 0.2325], ["O", 0.2125, 0.4145, 0.2177], ["O", 0.6536, 0.1155, 0.3917], ["Ta", 0.3302, 0.9804, 0.2315], ["Ta", 0.5585, 0.7085, 0.529], ["O", 0.4871, 0.731, 0.8432], ["Si", 0.7016, 0.4276, 0.5159], ["O", 0.8642, 0.8258, 0.6834], ["N", 0.7274, 0.4002, 0.6532], ["Ta", 0.1914, 0.4277, 0.563], ["Ta", 0.3279, 0.2123, 0.3903], ["O", 0.7227, 0.1772, 0.7472], ["Si", 0.7338, 0.8259, 0.7193], ["O", 0.1801, 0.8489, 0.9762], ["O", 0.0287, 0.6996, 0.7655], ["O", 0.4281, 0.807, 0.5638], ["Si", 0.3501, 0.3872, 0.2012], ["Si", 0.5829, 0.946, 0.1404], ["Si", 0.6623, 0.3032, 0.7357], ["O", 0.0182, 0.3917, 0.3377], ["N", 0.1724, 0.3837, 0.8496], ["N", 0.6667, 0.9511, 0.7467], ["Si", 0.9951, 0.7, 0.2292], ["O", 0.0491, 0.921, 0.8198], ["O", 0.7047, 0.8865, 0.1778], ["N", 0.238, 0.5631, 0.6637], ["Si", 0.0776, 0.4391, 0.2233], ["O", 0.8225, 0.4303, 0.4476], ["O", 0.5684, 0.8987, 0.0148], ["O", 0.3669, 0.3466, 0.0733], ["Ta", 0.0507, 0.3205, 0.7814], ["N", 0.4385, 0.4774, 0.2529], ["Si", 0.9423, 0.7131, 0.665], ["N", 0.4429, 0.2187, 0.5026], ["O", 0.805, 0.0444, 0.5866], ["Si", 0.504, 0.6071, 0.785], ["N", 0.6245, 0.6881, 0.2464], ["O", 0.653, 0.4932, 0.0206], ["O", 0.5975, 0.1131, 0.5956], ["Ta", 0.788, 0.5055, 0.7664], ["Si", 0.5846, 0.1901, 0.4832], ["Si", 0.097, 0.6832, 0.46], ["Si", 0.4198, 0.2567, 0.6409], ["O", 0.2295, 0.3261, 0.4415], ["O", 0.0315, 0.7851, 0.1283], ["O", 0.8981, 0.2169, 0.4171], ["Ta", 0.8108, 0.0849, 0.4331], ["O", 0.6453, 0.3104, 0.4767], ["Si", 0.5385, 0.787, 0.3153], ["Ta", 0.145, 0.7727, 0.8398], ["O", 0.0107, 0.3711, 0.1286], ["O", 0.2895, 0.0603, 0.3635], ["O", 0.8266, 0.341, 0.2504], ["O", 0.8416, 0.5184, 0.1171], ["N", 0.0776, 0.3462, 0.6294], ["O", 0.1256, 0.5474, 0.4674], ["O", 0.7379, 0.7055, 0.0571], ["O", 0.0615, 0.0027, 0.0546], ["Ta", 0.2589, 0.511, 0.8139], ["Si", 0.7368, 0.7486, 0.1829], ["O", 0.4185, 0.517, 0.8415], ["O", 0.6093, 0.8239, 0.4231], ["O", 0.8204, 0.5685, 0.9048], ["O", 0.0449, 0.573, 0.2053], ["O", 0.0538, 0.7308, 0.3425], ["O", 0.3286, 0.3609, 0.6351], ["Si", 0.8931, 0.3467, 0.3669], ["Ta", 0.539, 0.5648, 0.3258], ["N", 0.218, 0.8898, 0.1964], ["O", 0.5635, 0.0816, 0.1323], ["O", 0.3367, 0.0826, 0.1133], ["O", 0.8055, 0.3217, 0.0364], ["O", 0.6857, 0.357, 0.8567], ["O", 0.2096, 0.7457, 0.4978], ["Ta", 0.0988, 0.0324, 0.9051], ["O", 0.8733, 0.9767, 0.3603], ["N", 0.3929, 0.2508, 0.2556], ["Si", 0.3769, 0.0897, 0.8355], ["O", 0.667, 0.7547, 0.6283], ["Ta", 0.3065, 0.7195, 0.6188], ["O", 0.8584, 0.7172, 0.2389], ["O", 0.1979, 0.6266, 0.9012], ["O", 0.8601, 0.6047, 0.671], ["O", 0.999, 0.7177, 0.547], ["O", 0.5302, 0.2999, 0.704], ["Si", 0.8732, 0.3838, 0.1309], ["Si", 0.7003, 0.0677, 0.6736], ["Ta", 0.4505, 0.2019, 0.0784], ["Si", 0.7608, 0.5767, 0.0229], ["O", 0.2488, 0.0602, 0.8727], ["Si", 0.6789, 0.3603, 0.9917], ["O", 0.7042, 0.771, 0.8402], ["O", 0.429, 0.1668, 0.9286], ["N", 0.6162, 0.5447, 0.4766], ["O", 0.3696, 0.1544, 0.7167], ["O", 0.6337, 0.5668, 0.7813], ["Si", 0.1241, 0.8784, 0.0981], ["O", 0.5856, 0.2812, 0.0421], ["Ta", 0.5673, 0.8646, 0.8674], ["N", 0.2539, 0.8053, 0.7354], ["N", 0.4538, 0.6882, 0.3829]]}, "run_times": ["r²SCAN and HSE06 on the channel in our DFT code, 2 runs (3 to 12 atoms): 22 to 28 s each on 16 vCPUs (AMD EPYC, Intel Xeon).", "melt, quench and vibrations of the glass with PET-MAD, 6 runs (105 atoms): 845 to 952 s each on 4 vCPUs (Intel Xeon).", "r²SCAN relaxation of the glass in our DFT code, 6 runs (105 atoms): 141 to 367 s each on 16 vCPUs (AMD EPYC, Intel Xeon).", "levels of the glass in our DFT code, once with HSE06 and twice with dielectric-dependent PBE0, 6 runs (105 atoms): 187 to 433 s each on 16 vCPUs (AMD EPYC, Intel Xeon).", "melt and quench of the film with PET-MAD, 16 runs (132 atoms): 909 to 2,405 s each on 4 vCPUs (AMD EPYC, Intel Xeon).", "relaxation of the sheet on the film with PET-MAD and D3, 16 runs (168 atoms): 237 to 1,228 s each on 4 vCPUs (AMD EPYC, Intel Xeon).", "r²SCAN+rVV10 relaxation of the stack in our DFT code, 16 runs (168 atoms): 63 to 163 s each on 16 vCPUs (AMD EPYC, Intel Xeon)."]}